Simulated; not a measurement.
{"material": "ScNi₂Ga on InGaAs₂(110)", "family": "metallic compounds on III–V and II–VI semiconductors", "design": {"semiconductor": "InGaAs2", "face": "(110)", "contact": "ScNi2Ga"}, "name": "ScNi₂Ga on InGaAs₂(110)", "semiconductor": "InGaAs2", "semiconductor_face": "(110)", "contact": "ScNi2Ga", "contact_structure": "relaxed from COD 1523490", "contact_space_group": "Fm-3m", "spin": "none, so any magnetic order is left out", "terminating_element": null, "segregated_element": null, "method": "Periodic cells of alternating semiconductor and contact, each with two interfaces and its own orientation of the contact, which takes the strain. The learned potential PET-MAD chose each cell's endings and arrangement. Our DFT code then relaxed all but the semiconductor's middle in r²SCAN (PAW, 480 eV). A barrier joins r²SCAN's Fermi level to the bulk's HSE06 band edges through the electrostatic potential in that middle, with spin–orbit coupling in the valence edge. It and the interface energy are means of the cell's two interfaces. The interface energy is against the bulk semiconductor and the strained contact, whose strain energy is the learned potential's, at the chemical potentials given, which are in the middle of any range that is left free, and against the pure element for any added atoms. That with no reservoir has each cell at the potentials that favour it least, of those that the two crystals allow with the difference between the two mixed elements held as given. A relaxation has settled once its forces are under 0.12 eV/Å and the next step promises under 0.03 eV, or once they are under 0.35 eV/Å and two steps have gained under 0.03 eV.", "check_against_measurements": {"summary": "This method failed its comparison with measurements on such contacts. Against 47 published barriers of cleanly laid contacts on III–V crystals, nearly all pure metals and two on an antimony-covered face, it was 0.30 eV off (root mean square), and 0.19 eV too low on average. The difference between two contacts on one crystal was 0.22 eV off, which is worse than the 0.17 eV of predicting none, though the difference between two semiconductors under one metal did beat that. These compounds, the ordered alloys and interface energies are unchecked. So these values are this method's, and aren't known to be a real contact's.", "properties": {}}, "notes": ["arsenic's chemical potential is against its layers as r²SCAN relaxed them, which lie much further apart than in grey arsenic", "every interface is clean and at 0 K; the search lets the outer 3 to 4 Å of each crystal mix, which for a reactive metal can take up most or all of the contact, as that may be only 11 Å thick", "the search is short and can miss the lowest arrangement, and the barriers have no image lowering or band bending", "the k-mesh is shifted to leave out the zone's centre, so states at a band's very edge aren't sampled; a negative barrier means that the Fermi level lies in the band, and its size is rough", "VASP supplied the band edges' small steps from the k-mesh to the true extrema, and the spin–orbit shift", "the two mixed elements' chemical potentials differ as the energies of formation of InAs and GaAs do, or as nearly as the contact allows", "InGaAs₂ is an ordered crystal, which stands for the alloy with equal parts"], "caution": "Some of these results are doubtful; see the notes after them.", "electron_barrier_eV": -0.3, "hole_barrier_eV": 0.82, "hse06_band_gap_eV": 0.52, "interface_energy_J_per_m2": 0.22, "interface_energy_with_no_reservoir_J_per_m2": 1.04, "values_are": "means over the cells", "cells_without_a_result": 0, "barrier_standard_error_eV": 0.08, "barrier_standard_error_is": "from the 0.14 eV by which such a contact's cells usually scatter", "chemical_potentials_against_the_elements_eV": {"In": -0.36, "Ga": -0.49, "As": -0.36, "Sc": -0.9, "Ni": -0.45}, "cells": [{"contact_face": "(110)", "contact_strains_percent": [-1.1, -1.9], "area_angstrom2": 49.2, "formula": "As25Ga26In12Ni21Sc16", "electron_barrier_eV": -0.46, "hole_barrier_eV": 0.97, "interface_energy_J_per_m2": 0.15, "rough_electron_barriers_at_the_semiconductors_upper_and_lower_faces_from_the_field_in_its_middle_eV": [-0.23, -0.68], "k_mesh": [4, 4, 1], "largest_force_eV_per_angstrom": 0.09, "relaxation_settled": true, "thickest_mixed_layer_angstrom": 1.8, "contact_atoms": 51, "contact_atoms_over_3.6_angstrom_from_the_semiconductors": 36, "structure_from_the_learned_potential": {"lattice_angstrom": [[4.154, 5.92, 0.0], [-4.154, 5.92, 0.0], [-1.197, 2.857, 40.275]], "species": ["Ga", "Ga", "Sc", "Ni", "Ni", "Ni", "Ni", "Sc", "Ga", "Ga", "Ni", "Sc", "Sc", "As", "As", "Sc", "Ga", "Ga", "As", "As", "As", "In", "In", "Ga", "Ga", "As", "As", "As", "In", "As", "In", "Ga", "As", "Ga", "As", "As", "In", "As", "In", "Ga", "As", "Ga", "As", "As", "In", "As", "In", "Ga", "As", "Ga", "As", "As", "As", "In", "In", "Ga", "Ga", "As", "As", "In", "Sc", "As", "In", "As", "Sc", "Sc", "Ga", "Ga", "Ni", "Sc", "Sc", "Ni", "Ni", "Ni", "Ga", "Ga", "Ni", "Ni", "Sc", "Sc", "Ni", "Ni", "Ga", "Ga", "Ni", "Ni", "Sc", "Sc", "Ni", "Ni", "Ga", "Ga", "Ni", "Ni", "Sc", "Sc", "Ni", "Ni", "Ga", "Ga"], "cartesian_positions_angstrom": [[2.098, 7.784, -15.945], [-2.055, 7.727, -15.83], [2.083, 4.879, -15.816], [-0.06, 9.165, -15.878], [0.016, 6.371, -15.838], [0.025, 0.441, -15.831], [0.094, 3.21, -15.82], [-2.045, 4.776, -15.62], [-0.161, 10.776, -13.873], [0.197, 4.875, -13.82], [2.073, 3.236, -13.816], [0.296, 7.85, -13.573], [-0.314, 1.869, -13.487], [-2.025, 4.062, -12.934], [-2.064, 7.749, -11.84], [2.191, 4.666, -11.649], [-3.452, 5.645, -11.593], [-0.319, 5.906, -11.5], [1.941, 7.234, -11.425], [-0.026, 4.569, -9.388], [0.02, 10.514, -9.398], [2.063, 8.821, -9.403], [-2.077, 8.779, -9.307], [0.059, 5.891, -7.263], [-0.044, 11.828, -7.26], [-2.066, 7.218, -7.273], [2.082, 7.298, -7.283], [0.0, 10.478, -5.193], [-2.077, 8.88, -5.193], [0.0, 4.557, -5.193], [-2.077, 2.96, -5.193], [-4.154, 5.92, -3.116], [-2.077, 7.283, -3.116], [0.0, 5.92, -3.116], [2.077, 7.283, -3.116], [0.0, 10.478, -1.038], [-2.077, 8.88, -1.038], [0.0, 4.557, -1.038], [-2.077, 2.96, -1.038], [-4.154, 5.92, 1.038], [-2.077, 7.283, 1.038], [0.0, 5.92, 1.038], [2.077, 7.283, 1.038], [0.0, 10.478, 3.116], [-2.077, 8.88, 3.116], [0.0, 4.557, 3.116], [-2.077, 2.96, 3.116], [-4.154, 5.92, 5.193], [-2.077, 7.283, 5.193], [0.0, 5.92, 5.193], [2.077, 7.283, 5.193], [-0.03, 4.521, 7.208], [0.017, 10.478, 7.307], [-2.071, 8.887, 7.282], [2.053, 8.803, 7.309], [-0.191, 5.605, 9.375], [0.026, 11.805, 9.396], [-2.088, 7.378, 9.489], [2.046, 7.277, 9.493], [-0.965, 3.452, 10.999], [-0.051, 8.067, 11.136], [0.562, 10.611, 11.589], [-3.144, 7.344, 12.298], [0.936, 6.485, 12.945], [-1.318, 4.953, 13.718], [3.0, 4.858, 13.738], [2.94, 7.93, 13.772], [-1.1, 7.841, 13.912], [-1.18, 3.394, 15.822], [0.946, 7.653, 15.719], [0.858, 1.735, 15.73], [-1.186, 9.222, 15.924], [-1.206, 6.176, 15.979], [2.981, 6.092, 16.029], [0.886, 10.655, 15.983], [0.894, 4.693, 16.009], [0.894, 3.15, 17.989], [0.894, 9.08, 17.921], [2.975, 4.709, 18.103], [-1.184, 4.719, 18.071], [0.898, 6.281, 17.95], [-3.262, 6.283, 18.011], [2.977, 7.698, 17.998], [-1.186, 7.685, 18.018], [2.965, 6.21, 20.184], [-1.175, 6.203, 20.182], [0.896, 1.773, 20.202], [0.9, 7.683, 20.14], [-1.189, 3.244, 20.173], [-1.169, 9.15, 20.193], [0.893, 4.712, 20.167], [0.9, 10.656, 20.169], [0.899, 3.146, 22.448], [0.894, 9.139, 22.276], [2.962, 4.716, 22.268], [-1.163, 4.718, 22.279], [0.902, 6.255, 22.296], [-3.258, 6.267, 22.38], [2.975, 7.684, 22.343], [-1.18, 7.669, 22.352]]}, "structure_relaxed_in_r2scan": {"lattice_angstrom": [[4.154, 5.92, 0.0], [-4.154, 5.92, 0.0], [-1.197, 2.835, 40.304]], "species": ["Ga", "Ga", "Sc", "Ni", "Ni", "Ni", "Ni", "Sc", "Ga", "Ga", "Ni", "Sc", "Sc", "As", "As", "Sc", "Ga", "Ga", "As", "As", "As", "In", "In", "Ga", "Ga", "As", "As", "As", "In", "As", "In", "Ga", "As", "Ga", "As", "As", "In", "As", "In", "Ga", "As", "Ga", "As", "As", "In", "As", "In", "Ga", "As", "Ga", "As", "As", "As", "In", "In", "Ga", "Ga", "As", "As", "In", "Sc", "As", "In", "As", "Sc", "Sc", "Ga", "Ga", "Ni", "Sc", "Sc", "Ni", "Ni", "Ni", "Ga", "Ga", "Ni", "Ni", "Sc", "Sc", "Ni", "Ni", "Ga", "Ga", "Ni", "Ni", "Sc", "Sc", "Ni", "Ni", "Ga", "Ga", "Ni", "Ni", "Sc", "Sc", "Ni", "Ni", "Ga", "Ga"], "cartesian_positions_angstrom": [[2.098, 7.788, -15.943], [-2.055, 7.734, -15.83], [2.072, 4.878, -15.834], [-0.066, 9.128, -15.84], [0.012, 6.396, -15.8], [0.033, 0.459, -15.813], [0.09, 3.16, -15.76], [-2.042, 4.776, -15.585], [-0.187, 10.758, -13.891], [0.224, 4.866, -13.81], [2.08, 3.234, -13.792], [0.331, 7.843, -13.537], [-0.332, 1.852, -13.451], [-2.035, 4.056, -12.95], [-2.055, 7.754, -11.85], [2.191, 4.695, -11.661], [-3.451, 5.638, -11.611], [-0.298, 5.931, -11.476], [1.996, 7.235, -11.348], [-0.014, 4.584, -9.372], [-0.001, 10.517, -9.386], [2.063, 8.869, -9.379], [-2.087, 8.752, -9.315], [0.054, 5.896, -7.274], [-0.042, 11.825, -7.275], [-2.072, 7.214, -7.248], [2.081, 7.305, -7.269], [0.0, 10.478, -5.193], [-2.077, 8.88, -5.193], [0.0, 4.557, -5.193], [-2.077, 2.96, -5.193], [-4.154, 5.92, -3.116], [-2.077, 7.283, -3.116], [0.0, 5.92, -3.116], [2.077, 7.283, -3.116], [0.0, 10.478, -1.038], [-2.077, 8.88, -1.038], [0.0, 4.557, -1.038], [-2.077, 2.96, -1.038], [-4.154, 5.92, 1.038], [-2.077, 7.283, 1.038], [0.0, 5.92, 1.038], [2.077, 7.283, 1.038], [0.0, 10.478, 3.116], [-2.077, 8.88, 3.116], [0.0, 4.557, 3.116], [-2.077, 2.96, 3.116], [-4.154, 5.92, 5.193], [-2.077, 7.283, 5.193], [0.0, 5.92, 5.193], [2.077, 7.283, 5.193], [-0.044, 4.549, 7.197], [0.012, 10.496, 7.282], [-2.087, 8.909, 7.286], [2.053, 8.808, 7.324], [-0.194, 5.632, 9.404], [0.041, 11.853, 9.382], [-2.101, 7.43, 9.473], [2.053, 7.283, 9.497], [-0.954, 3.448, 11.008], [-0.06, 8.041, 11.152], [0.561, 10.609, 11.515], [-3.153, 7.291, 12.316], [0.973, 6.467, 12.945], [-1.303, 4.99, 13.665], [3.044, 4.905, 13.751], [2.977, 7.993, 13.698], [-1.106, 7.873, 13.904], [-1.188, 3.468, 15.712], [0.986, 7.637, 15.684], [0.82, 1.717, 15.714], [-1.169, 9.217, 15.911], [-1.182, 6.158, 15.943], [2.967, 6.005, 16.082], [0.887, 10.653, 15.965], [0.903, 4.676, 16.015], [0.896, 3.082, 17.997], [0.895, 9.017, 17.86], [2.975, 4.671, 18.114], [-1.184, 4.699, 18.038], [0.899, 6.314, 17.925], [-3.265, 6.29, 17.992], [2.976, 7.68, 17.988], [-1.186, 7.66, 18.013], [2.96, 6.144, 20.212], [-1.165, 6.136, 20.178], [0.893, 1.751, 20.224], [0.9, 7.678, 20.127], [-1.184, 3.287, 20.165], [-1.178, 9.179, 20.226], [0.892, 4.698, 20.171], [0.901, 10.642, 20.185], [0.9, 3.077, 22.533], [0.892, 9.098, 22.299], [2.952, 4.698, 22.314], [-1.157, 4.701, 22.315], [0.901, 6.277, 22.297], [-3.26, 6.299, 22.428], [2.969, 7.662, 22.36], [-1.178, 7.644, 22.376]]}}, {"contact_face": "(100)", "contact_strains_percent": [4.1, -1.1], "area_angstrom2": 73.8, "formula": "As35Ga34In17Ni32Sc22", "electron_barrier_eV": -0.27, "hole_barrier_eV": 0.79, "interface_energy_J_per_m2": 0.19, "k_mesh": [4, 2, 1], "largest_force_eV_per_angstrom": 0.068, "relaxation_settled": true, "thickest_mixed_layer_angstrom": 1.2, "contact_atoms": 73, "contact_atoms_over_3.6_angstrom_from_the_semiconductors": 48, "structure_from_the_learned_potential": {"lattice_angstrom": [[0.0, 5.92, 0.0], [-12.462, 0.0, 0.0], [1.771, -0.44, 37.517]], "species": ["Ga", "Sc", "Sc", "Sc", "Ga", "Sc", "Ga", "Ga", "Ni", "Ni", "Ni", "Ni", "Ni", "Ni", "Ni", "Ni", "As", "Ga", "Ga", "Ga", "Sc", "Sc", "Sc", "Sc", "As", "As", "As", "In", "In", "As", "In", "Ga", "Ga", "As", "Ga", "As", "As", "As", "In", "As", "In", "As", "In", "Ga", "As", "Ga", "As", "Ga", "As", "As", "In", "As", "In", "As", "In", "Ga", "As", "Ga", "As", "Ga", "As", "As", "In", "As", "In", "As", "In", "Ga", "As", "Ga", "As", "Ga", "As", "As", "As", "As", "In", "In", "In", "Ga", "As", "Ga", "Ga", "As", "As", "As", "In", "Sc", "In", "As", "Sc", "Sc", "As", "Ga", "Sc", "Sc", "Sc", "Ga", "Ga", "Ga", "Ni", "Ni", "Ni", "Ni", "Ni", "Ni", "Ni", "Ni", "Sc", "Sc", "Ga", "Sc", "Ga", "Ga", "Ga", "Sc", "Ni", "Ni", "Ni", "Ni", "Ni", "Ni", "Ni", "Ni", "Sc", "Ga", "Sc", "Ga", "Sc", "Ga", "Sc", "Ga", "Ni", "Ni", "Ni", "Ni", "Ni", "Ni", "Ni", "Ni"], "cartesian_positions_angstrom": [[-10.157, 5.599, -15.034], [-10.093, 2.607, -15.011], [-0.733, 5.577, -15.014], [-3.886, 2.67, -14.903], [-0.725, 2.615, -14.932], [-6.988, 5.593, -14.857], [-7.04, 2.635, -14.85], [-3.913, 5.62, -14.811], [-8.767, 4.262, -13.513], [-11.614, 4.17, -13.529], [-2.231, 1.122, -13.49], [-2.22, 4.135, -13.472], [-11.611, 1.021, -13.443], [-8.747, 0.983, -13.384], [-5.447, 4.101, -13.296], [-5.449, 1.344, -13.298], [-10.232, 2.563, -12.185], [-0.71, 5.576, -12.178], [-7.076, 5.631, -12.11], [-3.592, 2.605, -12.116], [-7.436, 2.786, -11.93], [-0.638, 2.652, -11.896], [-3.786, 5.525, -11.756], [-10.195, 5.5, -11.639], [-5.558, 1.32, -10.843], [-0.027, 4.639, -9.671], [-8.292, 4.671, -9.551], [-10.384, 2.975, -9.416], [-2.272, 2.776, -9.461], [-4.001, 4.693, -9.176], [-6.102, 3.225, -8.994], [-0.041, 5.828, -7.357], [-8.312, 5.89, -7.3], [-10.411, 1.321, -7.372], [-4.101, 5.985, -7.159], [-2.023, 1.371, -7.271], [-6.247, 1.339, -7.216], [-8.308, 4.557, -5.193], [-10.385, 2.96, -5.193], [-4.154, 4.557, -5.193], [-6.231, 2.96, -5.193], [-12.462, 4.557, -5.193], [-2.077, 2.96, -5.193], [-8.308, 0.0, -3.116], [-10.385, 1.363, -3.116], [-4.154, 0.0, -3.116], [-6.231, 1.363, -3.116], [-12.462, 0.0, -3.116], [-2.077, 1.363, -3.116], [-8.308, 4.557, -1.038], [-10.385, 2.96, -1.038], [-4.154, 4.557, -1.038], [-6.231, 2.96, -1.038], [-12.462, 4.557, -1.038], [-2.077, 2.96, -1.038], [-8.308, 0.0, 1.038], [-10.385, 1.363, 1.038], [-4.154, 0.0, 1.038], [-6.231, 1.363, 1.038], [-12.462, 0.0, 1.038], [-2.077, 1.363, 1.038], [-8.308, 4.557, 3.116], [-10.385, 2.96, 3.116], [-4.154, 4.557, 3.116], [-6.231, 2.96, 3.116], [-12.462, 4.557, 3.116], [-2.077, 2.96, 3.116], [-8.308, 0.0, 5.193], [-10.385, 1.363, 5.193], [-4.154, 0.0, 5.193], [-6.231, 1.363, 5.193], [-12.462, 0.0, 5.193], [-2.077, 1.363, 5.193], [-0.078, 4.515, 7.199], [-8.226, 4.499, 7.208], [-4.161, 4.56, 7.289], [-10.4, 3.031, 7.218], [-2.138, 2.886, 7.323], [-6.169, 2.859, 7.387], [-8.145, 5.978, 9.148], [-10.376, 1.222, 9.169], [-0.235, 5.698, 9.324], [-4.209, 5.874, 9.355], [-2.078, 1.444, 9.549], [-6.166, 1.497, 9.687], [-8.237, 4.69, 11.201], [-0.664, 3.537, 11.295], [-10.755, 5.704, 11.383], [-9.919, 2.702, 11.378], [-4.067, 4.424, 11.509], [-3.541, 1.441, 11.935], [-6.394, 2.975, 12.154], [-0.649, 0.519, 12.578], [-5.304, 5.289, 13.593], [-11.44, 2.263, 13.814], [-2.392, 4.859, 13.794], [-8.307, 5.355, 13.826], [-8.563, 2.218, 13.916], [-1.912, 2.238, 14.02], [-11.364, 5.108, 14.118], [-4.388, 3.041, 14.241], [-6.224, 1.387, 14.278], [-6.744, 3.654, 14.934], [-3.748, 0.834, 14.934], [-0.591, 0.605, 15.253], [-9.969, 0.75, 15.435], [-0.515, 3.722, 15.439], [-9.873, 3.634, 15.474], [-5.196, 5.154, 16.418], [-8.125, 2.098, 16.642], [-5.208, 2.202, 16.607], [-2.27, 2.268, 16.707], [-2.142, 5.217, 16.728], [-11.536, 2.177, 16.769], [-8.295, 5.081, 16.734], [-11.464, 5.152, 16.902], [-3.769, 0.657, 18.092], [-0.7, 0.784, 18.215], [-0.667, 3.644, 18.24], [-9.786, 3.549, 18.188], [-9.83, 0.788, 18.197], [-6.645, 0.616, 18.169], [-6.635, 3.721, 18.095], [-3.756, 3.768, 18.185], [-5.204, 2.192, 19.64], [-2.208, 2.206, 19.672], [-2.164, 5.181, 19.694], [-11.473, 5.151, 19.671], [-11.492, 2.189, 19.642], [-8.214, 2.177, 19.604], [-8.31, 5.133, 19.6], [-5.207, 5.156, 19.677], [-3.703, 3.696, 21.166], [-0.595, 3.67, 21.114], [-0.602, 0.733, 21.148], [-9.874, 0.73, 21.031], [-9.863, 3.616, 21.05], [-6.737, 3.684, 21.139], [-6.728, 0.685, 21.118], [-3.692, 0.734, 21.232]]}, "structure_relaxed_in_r2scan": {"lattice_angstrom": [[0.0, 5.92, 0.0], [-12.462, 0.0, 0.0], [1.795, -0.444, 37.555]], "species": ["Ga", "Sc", "Sc", "Sc", "Ga", "Sc", "Ga", "Ga", "Ni", "Ni", "Ni", "Ni", "Ni", "Ni", "Ni", "Ni", "As", "Ga", "Ga", "Ga", "Sc", "Sc", "Sc", "Sc", "As", "As", "As", "In", "In", "As", "In", "Ga", "Ga", "As", "Ga", "As", "As", "As", "In", "As", "In", "As", "In", "Ga", "As", "Ga", "As", "Ga", "As", "As", "In", "As", "In", "As", "In", "Ga", "As", "Ga", "As", "Ga", "As", "As", "In", "As", "In", "As", "In", "Ga", "As", "Ga", "As", "Ga", "As", "As", "As", "As", "In", "In", "In", "Ga", "As", "Ga", "Ga", "As", "As", "As", "In", "Sc", "In", "As", "Sc", "Sc", "As", "Ga", "Sc", "Sc", "Sc", "Ga", "Ga", "Ga", "Ni", "Ni", "Ni", "Ni", "Ni", "Ni", "Ni", "Ni", "Sc", "Sc", "Ga", "Sc", "Ga", "Ga", "Ga", "Sc", "Ni", "Ni", "Ni", "Ni", "Ni", "Ni", "Ni", "Ni", "Sc", "Ga", "Sc", "Ga", "Sc", "Ga", "Sc", "Ga", "Ni", "Ni", "Ni", "Ni", "Ni", "Ni", "Ni", "Ni"], "cartesian_positions_angstrom": [[-10.146, 5.595, -15.093], [-10.11, 2.595, -15.0], [-0.674, 5.572, -15.038], [-3.882, 2.664, -14.907], [-0.693, 2.609, -14.95], [-7.036, 5.603, -14.823], [-7.1, 2.65, -14.829], [-3.956, 5.628, -14.798], [-8.852, 4.278, -13.461], [-11.581, 4.213, -13.507], [-2.24, 1.126, -13.546], [-2.178, 4.113, -13.538], [-11.519, 0.927, -13.427], [-8.818, 0.915, -13.324], [-5.483, 4.08, -13.312], [-5.495, 1.383, -13.363], [-10.248, 2.537, -12.16], [-0.742, 5.576, -12.196], [-7.089, 5.601, -12.089], [-3.595, 2.595, -12.135], [-7.469, 2.771, -11.959], [-0.643, 2.613, -11.944], [-3.788, 5.511, -11.798], [-10.242, 5.478, -11.538], [-5.554, 1.304, -10.9], [-0.007, 4.673, -9.661], [-8.284, 4.647, -9.502], [-10.388, 2.983, -9.374], [-2.236, 2.749, -9.484], [-3.958, 4.68, -9.177], [-6.061, 3.215, -9.057], [-0.034, 5.826, -7.368], [-8.303, 5.898, -7.302], [-10.407, 1.321, -7.339], [-4.095, 5.987, -7.175], [-2.018, 1.373, -7.256], [-6.235, 1.357, -7.23], [-8.308, 4.557, -5.193], [-10.385, 2.96, -5.193], [-4.154, 4.557, -5.193], [-6.231, 2.96, -5.193], [-12.462, 4.557, -5.193], [-2.077, 2.96, -5.193], [-8.308, 0.0, -3.116], [-10.385, 1.363, -3.116], [-4.154, 0.0, -3.116], [-6.231, 1.363, -3.116], [-12.462, 0.0, -3.116], [-2.077, 1.363, -3.116], [-8.308, 4.557, -1.038], [-10.385, 2.96, -1.038], [-4.154, 4.557, -1.038], [-6.231, 2.96, -1.038], [-12.462, 4.557, -1.038], [-2.077, 2.96, -1.038], [-8.308, 0.0, 1.038], [-10.385, 1.363, 1.038], [-4.154, 0.0, 1.038], [-6.231, 1.363, 1.038], [-12.462, 0.0, 1.038], [-2.077, 1.363, 1.038], [-8.308, 4.557, 3.116], [-10.385, 2.96, 3.116], [-4.154, 4.557, 3.116], [-6.231, 2.96, 3.116], [-12.462, 4.557, 3.116], [-2.077, 2.96, 3.116], [-8.308, 0.0, 5.193], [-10.385, 1.363, 5.193], [-4.154, 0.0, 5.193], [-6.231, 1.363, 5.193], [-12.462, 0.0, 5.193], [-2.077, 1.363, 5.193], [-0.058, 4.506, 7.18], [-8.209, 4.503, 7.204], [-4.153, 4.56, 7.263], [-10.378, 3.018, 7.246], [-2.123, 2.89, 7.329], [-6.156, 2.86, 7.393], [-8.136, 5.959, 9.176], [-10.354, 1.189, 9.158], [-0.226, 5.672, 9.326], [-4.21, 5.856, 9.345], [-2.062, 1.436, 9.535], [-6.154, 1.497, 9.684], [-8.292, 4.618, 11.194], [-0.718, 3.478, 11.358], [-10.81, 5.627, 11.386], [-9.98, 2.638, 11.374], [-4.101, 4.404, 11.476], [-3.602, 1.415, 11.894], [-6.415, 2.953, 12.17], [-0.664, 0.469, 12.582], [-5.364, 5.342, 13.468], [-11.438, 2.219, 13.858], [-2.48, 4.865, 13.773], [-8.373, 5.384, 13.816], [-8.559, 2.246, 13.963], [-1.932, 2.245, 13.972], [-11.265, 5.14, 14.14], [-4.427, 3.106, 14.187], [-6.252, 1.406, 14.257], [-6.763, 3.68, 14.905], [-3.782, 0.92, 14.835], [-0.661, 0.519, 15.165], [-9.91, 0.844, 15.59], [-0.522, 3.75, 15.401], [-9.918, 3.559, 15.551], [-5.172, 5.18, 16.252], [-8.035, 2.112, 16.691], [-5.18, 2.22, 16.546], [-2.304, 2.288, 16.673], [-2.142, 5.232, 16.72], [-11.632, 2.174, 16.794], [-8.275, 5.086, 16.702], [-11.479, 5.172, 16.93], [-3.804, 0.612, 18.035], [-0.79, 0.826, 18.242], [-0.721, 3.636, 18.243], [-9.8, 3.514, 18.235], [-9.841, 0.832, 18.246], [-6.524, 0.561, 18.146], [-6.513, 3.818, 18.016], [-3.803, 3.866, 18.116], [-5.173, 2.208, 19.609], [-2.241, 2.233, 19.707], [-2.222, 5.212, 19.728], [-11.486, 5.158, 19.686], [-11.558, 2.196, 19.668], [-8.142, 2.171, 19.61], [-8.261, 5.126, 19.566], [-5.184, 5.158, 19.756], [-3.697, 3.686, 21.239], [-0.625, 3.744, 21.157], [-0.588, 0.672, 21.214], [-9.84, 0.759, 20.999], [-9.805, 3.568, 21.014], [-6.725, 3.661, 21.189], [-6.702, 0.698, 21.124], [-3.728, 0.783, 21.31]]}}, {"contact_face": "(110)", "contact_strains_percent": [-1.1, -1.9], "area_angstrom2": 73.8, "formula": "As39Ga39In20Ni40Sc25", "electron_barrier_eV": -0.19, "hole_barrier_eV": 0.71, "interface_energy_J_per_m2": 0.31, "k_mesh": [4, 4, 1], "largest_force_eV_per_angstrom": 0.068, "relaxation_settled": true, "thickest_mixed_layer_angstrom": 1.4, "contact_atoms": 86, "contact_atoms_over_3.6_angstrom_from_the_semiconductors": 60, "structure_from_the_learned_potential": {"lattice_angstrom": [[4.154, 5.92, 0.0], [-8.308, 5.92, 0.0], [3.167, 0.36, 42.689]], "species": ["Sc", "Ga", "Ga", "Ga", "Sc", "Ni", "Ni", "Sc", "Ni", "Ni", "Ni", "Ni", "Ni", "Ga", "Ga", "Ni", "Ni", "Ga", "Ni", "Sc", "Sc", "Sc", "As", "Sc", "As", "Sc", "In", "In", "As", "In", "As", "Ga", "As", "Ga", "As", "Ga", "As", "As", "As", "In", "In", "In", "Ga", "Ga", "Ga", "As", "As", "As", "As", "In", "As", "In", "As", "In", "Ga", "As", "Ga", "As", "Ga", "As", "As", "In", "As", "In", "As", "In", "Ga", "As", "Ga", "As", "Ga", "As", "As", "In", "As", "In", "As", "In", "Ga", "As", "Ga", "As", "Ga", "As", "As", "As", "As", "In", "In", "In", "Ga", "Ga", "As", "As", "As", "Ga", "Sc", "As", "As", "In", "Sc", "In", "Sc", "As", "Sc", "Ni", "Sc", "Ni", "Ni", "Ga", "Ga", "Ni", "Ni", "Ga", "Ni", "Ni", "Ni", "Ni", "Sc", "Sc", "Ni", "Ni", "Sc", "Ga", "Ga", "Ni", "Ga", "Ga", "Ga", "Ga", "Sc", "Sc", "Sc", "Ni", "Ni", "Ni", "Ni", "Ni", "Ni", "Ga", "Ga", "Ga", "Sc", "Sc", "Sc", "Ni", "Ni", "Ni", "Ni", "Ni", "Ni", "Ga", "Ga", "Ga", "Sc", "Sc", "Sc", "Ni", "Ni", "Ni", "Ni", "Ni", "Ni"], "cartesian_positions_angstrom": [[2.244, 5.52, -18.252], [-0.506, 4.559, -18.149], [-7.44, 6.479, -18.146], [-1.923, 8.469, -18.111], [-3.211, 3.56, -18.093], [-2.565, 6.057, -18.157], [-5.41, 4.95, -18.117], [-4.761, 7.483, -18.018], [-1.094, 2.067, -18.112], [0.094, 7.0, -18.116], [1.466, 3.068, -18.054], [-3.917, 9.965, -18.04], [3.529, 6.002, -16.209], [-3.998, 5.515, -16.158], [1.547, 7.504, -16.18], [-0.564, 8.854, -16.084], [1.046, 5.083, -16.099], [-5.323, 9.518, -16.026], [-3.271, 7.947, -16.02], [-1.204, 6.321, -15.924], [0.092, 2.712, -15.819], [-2.554, 10.513, -15.826], [-7.608, 6.585, -14.33], [-5.071, 7.285, -14.1], [-0.205, 4.828, -13.883], [2.27, 5.995, -13.856], [-2.346, 3.146, -13.84], [-1.951, 8.295, -13.784], [-4.497, 4.639, -13.596], [-4.302, 9.809, -12.887], [1.971, 7.423, -11.563], [-0.026, 5.826, -11.483], [-6.165, 7.449, -11.547], [0.019, 0.2, -11.37], [-2.09, 7.169, -11.421], [-4.252, 5.894, -11.314], [-4.132, 10.58, -9.324], [0.048, 4.514, -9.388], [-4.182, 4.512, -9.309], [-2.126, 8.879, -9.375], [-2.071, 2.983, -9.345], [-6.136, 8.898, -9.353], [-0.006, 5.911, -7.283], [-4.161, 5.922, -7.24], [-4.136, 11.853, -7.221], [-2.086, 7.277, -7.293], [2.078, 7.279, -7.293], [-6.218, 7.299, -7.281], [-4.154, 4.557, -5.193], [-2.077, 8.88, -5.193], [-4.154, 10.478, -5.193], [-6.231, 8.88, -5.193], [0.0, 4.557, -5.193], [-2.077, 2.96, -5.193], [-4.154, 5.92, -3.116], [-2.077, 7.283, -3.116], [-8.308, 5.92, -3.116], [-6.231, 7.283, -3.116], [0.0, 5.92, -3.116], [2.077, 7.283, -3.116], [-4.154, 4.557, -1.038], [-2.077, 8.88, -1.038], [-4.154, 10.478, -1.038], [-6.231, 8.88, -1.038], [0.0, 4.557, -1.038], [-2.077, 2.96, -1.038], [-4.154, 5.92, 1.038], [-2.077, 7.283, 1.038], [-8.308, 5.92, 1.038], [-6.231, 7.283, 1.038], [0.0, 5.92, 1.038], [2.077, 7.283, 1.038], [-4.154, 4.557, 3.116], [-2.077, 8.88, 3.116], [-4.154, 10.478, 3.116], [-6.231, 8.88, 3.116], [0.0, 4.557, 3.116], [-2.077, 2.96, 3.116], [-4.154, 5.92, 5.193], [-2.077, 7.283, 5.193], [-8.308, 5.92, 5.193], [-6.231, 7.283, 5.193], [0.0, 5.92, 5.193], [2.077, 7.283, 5.193], [-4.202, 4.392, 7.08], [-4.165, 10.478, 7.3], [0.054, 4.702, 7.349], [-1.983, 3.028, 7.22], [-6.272, 8.913, 7.262], [-2.15, 8.764, 7.355], [-4.325, 5.782, 9.02], [-4.217, 11.986, 9.265], [-6.21, 7.363, 9.442], [-2.209, 7.102, 9.478], [-1.917, 1.779, 9.562], [0.368, 5.901, 9.67], [-1.605, 4.374, 10.884], [-4.274, 4.332, 11.002], [-4.52, 10.634, 11.375], [-3.958, 7.977, 11.352], [-6.31, 5.915, 11.701], [-1.057, 7.972, 12.149], [2.203, 6.845, 12.256], [0.434, 3.781, 12.498], [-3.718, 4.677, 13.671], [-4.306, 11.37, 13.692], [-5.296, 9.019, 13.744], [-1.595, 3.232, 13.708], [-3.162, 7.43, 13.823], [-1.04, 5.715, 13.881], [0.535, 1.761, 13.972], [-5.748, 6.356, 14.119], [0.575, 7.668, 14.019], [-2.393, 9.906, 14.064], [1.383, 5.259, 14.034], [2.653, 7.058, 15.08], [-3.674, 9.261, 15.972], [-2.252, 5.367, 15.98], [-0.142, 3.732, 15.924], [-1.478, 7.863, 15.85], [-5.047, 4.48, 16.035], [-6.268, 8.293, 16.066], [-7.277, 5.946, 16.079], [-4.254, 6.84, 15.999], [-2.918, 2.989, 16.028], [0.493, 6.285, 16.046], [2.628, 4.796, 16.089], [-0.828, 5.869, 18.103], [-2.213, 9.799, 18.111], [0.596, 1.961, 18.219], [2.019, 6.896, 17.998], [-3.601, 4.88, 18.15], [-4.964, 8.815, 18.182], [-4.274, 11.264, 18.257], [-1.478, 3.455, 18.182], [-2.839, 7.359, 18.055], [-5.706, 6.344, 18.1], [1.196, 4.397, 18.117], [-0.156, 8.309, 18.085], [-4.251, 6.868, 20.258], [2.618, 4.887, 20.271], [-2.9, 2.914, 20.271], [-1.497, 7.85, 20.276], [-7.03, 5.888, 20.28], [-0.131, 3.907, 20.316], [0.613, 6.392, 20.168], [-4.961, 4.406, 20.296], [-6.321, 8.358, 20.331], [-0.858, 1.416, 20.238], [-2.205, 5.379, 20.262], [-3.583, 9.348, 20.286], [0.566, 1.946, 22.422], [-0.814, 5.877, 22.432], [-2.192, 9.817, 22.446], [-4.936, 8.843, 22.427], [1.94, 6.882, 22.384], [-3.584, 4.879, 22.412], [-2.853, 7.354, 22.427], [-4.288, 11.317, 22.36], [-1.474, 3.429, 22.501], [-0.19, 8.326, 22.505], [-5.65, 6.395, 22.353], [1.27, 4.394, 22.435]]}, "structure_relaxed_in_r2scan": {"lattice_angstrom": [[4.154, 5.92, 0.0], [-8.308, 5.92, 0.0], [3.165, 0.336, 42.706]], "species": ["Sc", "Ga", "Ga", "Ga", "Sc", "Ni", "Ni", "Sc", "Ni", "Ni", "Ni", "Ni", "Ni", "Ga", "Ga", "Ni", "Ni", "Ga", "Ni", "Sc", "Sc", "Sc", "As", "Sc", "As", "Sc", "In", "In", "As", "In", "As", "Ga", "As", "Ga", "As", "Ga", "As", "As", "As", "In", "In", "In", "Ga", "Ga", "Ga", "As", "As", "As", "As", "In", "As", "In", "As", "In", "Ga", "As", "Ga", "As", "Ga", "As", "As", "In", "As", "In", "As", "In", "Ga", "As", "Ga", "As", "Ga", "As", "As", "In", "As", "In", "As", "In", "Ga", "As", "Ga", "As", "Ga", "As", "As", "As", "As", "In", "In", "In", "Ga", "Ga", "As", "As", "As", "Ga", "Sc", "As", "As", "In", "Sc", "In", "Sc", "As", "Sc", "Ni", "Sc", "Ni", "Ni", "Ga", "Ga", "Ni", "Ni", "Ga", "Ni", "Ni", "Ni", "Ni", "Sc", "Sc", "Ni", "Ni", "Sc", "Ga", "Ga", "Ni", "Ga", "Ga", "Ga", "Ga", "Sc", "Sc", "Sc", "Ni", "Ni", "Ni", "Ni", "Ni", "Ni", "Ga", "Ga", "Ga", "Sc", "Sc", "Sc", "Ni", "Ni", "Ni", "Ni", "Ni", "Ni", "Ga", "Ga", "Ga", "Sc", "Sc", "Sc", "Ni", "Ni", "Ni", "Ni", "Ni", "Ni"], "cartesian_positions_angstrom": [[2.245, 5.534, -18.27], [-0.514, 4.572, -18.166], [-7.443, 6.478, -18.166], [-1.919, 8.487, -18.106], [-3.192, 3.562, -18.078], [-2.569, 6.087, -18.144], [-5.409, 4.962, -18.097], [-4.787, 7.511, -17.993], [-1.052, 2.09, -18.091], [0.086, 6.998, -18.12], [1.443, 3.083, -18.045], [-3.898, 9.972, -18.012], [3.519, 5.996, -16.229], [-3.991, 5.523, -16.167], [1.557, 7.49, -16.191], [-0.536, 8.857, -16.081], [1.044, 5.085, -16.113], [-5.321, 9.523, -15.994], [-3.252, 7.927, -16.037], [-1.193, 6.325, -15.913], [0.107, 2.72, -15.812], [-2.549, 10.517, -15.806], [-7.63, 6.576, -14.33], [-5.105, 7.3, -14.131], [-0.208, 4.834, -13.887], [2.254, 6.002, -13.861], [-2.38, 3.165, -13.892], [-1.995, 8.335, -13.767], [-4.513, 4.629, -13.55], [-4.353, 9.807, -12.922], [1.974, 7.429, -11.553], [0.002, 5.835, -11.471], [-6.17, 7.452, -11.532], [-0.006, 0.171, -11.395], [-2.079, 7.15, -11.438], [-4.264, 5.905, -11.308], [-4.124, 10.576, -9.307], [0.054, 4.508, -9.367], [-4.183, 4.514, -9.296], [-2.126, 8.861, -9.404], [-2.07, 2.98, -9.349], [-6.13, 8.894, -9.355], [-0.004, 5.909, -7.296], [-4.161, 5.924, -7.253], [-4.131, 11.851, -7.23], [-2.082, 7.283, -7.293], [2.081, 7.277, -7.287], [-6.215, 7.301, -7.272], [-4.154, 4.557, -5.193], [-2.077, 8.88, -5.193], [-4.154, 10.478, -5.193], [-6.231, 8.88, -5.193], [0.0, 4.557, -5.193], [-2.077, 2.96, -5.193], [-4.154, 5.92, -3.116], [-2.077, 7.283, -3.116], [-8.308, 5.92, -3.116], [-6.231, 7.283, -3.116], [0.0, 5.92, -3.116], [2.077, 7.283, -3.116], [-4.154, 4.557, -1.038], [-2.077, 8.88, -1.038], [-4.154, 10.478, -1.038], [-6.231, 8.88, -1.038], [0.0, 4.557, -1.038], [-2.077, 2.96, -1.038], [-4.154, 5.92, 1.038], [-2.077, 7.283, 1.038], [-8.308, 5.92, 1.038], [-6.231, 7.283, 1.038], [0.0, 5.92, 1.038], [2.077, 7.283, 1.038], [-4.154, 4.557, 3.116], [-2.077, 8.88, 3.116], [-4.154, 10.478, 3.116], [-6.231, 8.88, 3.116], [0.0, 4.557, 3.116], [-2.077, 2.96, 3.116], [-4.154, 5.92, 5.193], [-2.077, 7.283, 5.193], [-8.308, 5.92, 5.193], [-6.231, 7.283, 5.193], [0.0, 5.92, 5.193], [2.077, 7.283, 5.193], [-4.203, 4.402, 7.079], [-4.168, 10.506, 7.29], [0.035, 4.709, 7.328], [-1.989, 3.021, 7.249], [-6.277, 8.938, 7.258], [-2.165, 8.79, 7.356], [-4.316, 5.816, 9.006], [-4.22, 11.997, 9.278], [-6.208, 7.371, 9.408], [-2.209, 7.134, 9.422], [-1.947, 1.741, 9.567], [0.29, 5.89, 9.653], [-1.576, 4.27, 11.016], [-4.26, 4.355, 10.99], [-4.504, 10.636, 11.385], [-3.897, 7.957, 11.36], [-6.305, 5.942, 11.696], [-1.02, 7.982, 12.16], [2.168, 6.774, 12.288], [0.541, 3.684, 12.452], [-3.713, 4.692, 13.677], [-4.339, 11.341, 13.71], [-5.3, 8.982, 13.737], [-1.562, 3.228, 13.658], [-3.101, 7.396, 13.801], [-1.037, 5.725, 13.894], [0.542, 1.732, 13.972], [-5.754, 6.32, 14.134], [0.582, 7.66, 14.028], [-2.398, 9.9, 14.058], [1.325, 5.21, 14.036], [2.66, 7.062, 15.089], [-3.701, 9.263, 15.947], [-2.264, 5.383, 15.953], [-0.161, 3.696, 15.919], [-1.48, 7.876, 15.844], [-5.051, 4.507, 16.021], [-6.275, 8.279, 16.076], [-7.312, 5.945, 16.08], [-4.255, 6.854, 15.996], [-2.921, 3.0, 16.007], [0.497, 6.271, 16.052], [2.604, 4.787, 16.061], [-0.829, 5.878, 18.098], [-2.218, 9.81, 18.106], [0.586, 1.954, 18.23], [2.021, 6.899, 17.982], [-3.604, 4.899, 18.137], [-4.964, 8.805, 18.18], [-4.29, 11.256, 18.261], [-1.478, 3.454, 18.176], [-2.819, 7.378, 18.045], [-5.73, 6.344, 18.084], [1.191, 4.392, 18.097], [-0.158, 8.328, 18.067], [-4.25, 6.87, 20.264], [2.618, 4.873, 20.284], [-2.901, 2.914, 20.273], [-1.481, 7.848, 20.275], [-7.035, 5.883, 20.275], [-0.132, 3.906, 20.32], [0.635, 6.387, 20.143], [-4.94, 4.424, 20.282], [-6.313, 8.356, 20.315], [-0.874, 1.402, 20.258], [-2.212, 5.375, 20.268], [-3.581, 9.333, 20.279], [0.572, 1.935, 22.425], [-0.816, 5.87, 22.462], [-2.196, 9.821, 22.448], [-4.934, 8.832, 22.431], [1.915, 6.878, 22.391], [-3.585, 4.866, 22.432], [-2.836, 7.356, 22.422], [-4.288, 11.319, 22.367], [-1.459, 3.424, 22.534], [-0.224, 8.317, 22.567], [-5.665, 6.379, 22.351], [1.255, 4.369, 22.448]]}}], "notes_on_the_results": {"notes": ["at electron barriers under 0.17 eV the Fermi level is inside r²SCAN's own conduction band, whose electrons may hold the barrier up", "in 1 of its 3 cells the two crystals have mixed, so the interface isn't abrupt: the barrier there is that of the mixed layer found, and not of the contact's own crystal and face, and the interface energy includes the heat of that reaction, as far as this thin cell and short search let it go", "the search could add or remove atoms at the chemical potentials given, as if from a reservoir, and the interface energy includes what that gained; had the two crystals been their only source, with pure elements left over or the alloy's proportions shifted, the same cells would give 1.04 J/m², or less if those elements reacted in turn", "the calculated gap is 0.2 to 0.4 eV narrower than the measured one"]}, "run_times": ["structure search with the learned potential PET-MAD, 3 runs (100 to 163 atoms): 349 to 870 s each on 16 vCPUs (AMD EPYC, Intel Xeon).", "r²SCAN relaxation in our DFT code, 3 runs (100 to 163 atoms): 246 to 352 s each on 16 vCPUs (AMD EPYC, Intel Xeon).", "r²SCAN single point in our DFT code (100 atoms): 432 s on 16 vCPUs (AMD EPYC).", "r²SCAN single point in our DFT code (140 atoms): 188 s on 16 vCPUs (AMD EPYC).", "r²SCAN single point in our DFT code (163 atoms): 420 s on 60 vCPUs (Intel Xeon)."]}